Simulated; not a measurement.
{"formula": "Sr6CuAg3", "space_group": "P2_1/m", "property": "plasma frequency and Fermi velocity", "method": {"name": "r²SCAN", "program": "The DFT code and BoltzTraP2 26.3.1", "known_error": "In our tests on 28 metals, its plasma frequencies missed the measured ones by 13% in the median and were mostly too high, most of all in the magnets Fe and FeSn, at 1.7 and 2.6 times the measured."}, "notes": ["BoltzTraP2 interpolated the bands from 12075 irreducible k-points. The sums over the Fermi surface are at 300 K, without spin–orbit coupling. The plasma frequency is Drude's, unscreened. All electrons are taken to have one mean free path λ, which isn't calculated. Correlations that make electrons heavier are left out."], "structure": {"cell": {"a": 12.045, "b": 4.455, "c": 14.717, "beta": 112.15}, "sites": [["Sr", "2e", 0.0167, 0.25, 0.3872], ["Sr", "2e", 0.0632, 0.25, 0.9026], ["Sr", "2e", 0.4015, 0.25, 0.5873], ["Sr", "2e", 0.6547, 0.25, 0.8994], ["Sr", "2e", 0.662, 0.25, 0.2012], ["Sr", "2e", 0.7399, 0.25, 0.6724], ["Cu", "2e", 0.4116, 0.25, 0.2684], ["Ag", "2e", 0.1687, 0.25, 0.1555], ["Ag", "2e", 0.4221, 0.25, 0.9727], ["Ag", "2e", 0.8047, 0.25, 0.4682]], "relaxed_in": "r²SCAN", "starting_structure": "a calculated one from the Alexandria database"}, "values": {"plasma_frequency_eV": 2.11, "rms_fermi_velocity_1e5_m_per_s": 2.74, "resistivity_times_mean_free_path_1e-16_ohm_m2": 33.8, "lowest_plasma_frequency_eV": 2.0, "highest_plasma_frequency_eV": 2.19, "resistivity_times_mean_free_path_along_best_axis_1e-16_ohm_m2": 29.9, "resistivity_times_mean_free_path_along_worst_axis_1e-16_ohm_m2": 37.7}, "ground_state": {"method": "r²SCAN", "program": "dft", "energy_above_hull_meV_per_atom": 73, "magnetic_order": "none"}, "notes_on_the_results": {"notes": ["The plasma frequency is 2.19 eV along b, 2.13 at 5° from the normal to the bc plane and 2.00 at 5° from c, with a root mean square of 2.11. On their own k-mesh, these sums have 0.83 states per eV and atom at the Fermi level.", "The resistivity times λ is 29.9 × 10⁻¹⁶ Ω m² along b, 34.7 at 3° from a and 37.7 at 3° from the normal to the ab plane, with a harmonic mean of 33.8."]}, "run_times": {"this_property": ["r²SCAN single point with band energies, 29 runs (20 atoms, 70 k-points): from 36 s (bands at 35 k-points) to 6.5 min (bands at 1,007 k-points) on 16 vCPUs, summing to 1.9 h.", "BoltzTraP2, band interpolation and Boltzmann transport, 5 runs (20 atoms, 12 bands): from 2 s (95 irreducible k-points) to 10 s (1,584 irreducible k-points) on 4 vCPUs (AMD EPYC), summing to 20 s.", "BoltzTraP2, band interpolation and Boltzmann transport, 2 runs (20 atoms, 12 bands): 51 s (4,365 irreducible k-points) and 7.0 min (12,075 irreducible k-points) on 32 vCPUs (AMD EPYC).", "Together these used 35 vCPU-hours."]}}